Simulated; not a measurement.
{"title": "HF breaking the Si–O back bond of (*O)₂SiF₂, with NH₃ as the proton's relay, on bare α-quartz SiO₂(0001), closed by siloxane bridges (after 2 HF)", "sort": "cleavage of a back bond", "process": "chemical etching, by neutral molecules or atoms in a vacuum, with no ions, light or solvent", "equation": "(*O)₂SiF₂ + HF(g) + NH₃(g) → (*O)SiF₃ + *OH + NH₃(g)", "notation": "A star marks an atom that is bound to the rest of the solid, a dot a dangling bond, and (g) one molecule or atom in the gas.", "surface": "bare α-quartz SiO₂(0001), closed by siloxane bridges. The surface had already been through (*O)₄Si + HF(g) → (*O)₃SiF + *OH. Then came (*O)₃SiF + HF(g) → (*O)₂SiF₂ + *OH. Each earlier step gave the lowest such product that a search found, whatever its barrier.", "molecules": ["HF, hydrogen fluoride", "NH₃, ammonia"], "series": [{"series": "A molecule breaks one of a surface atom's bonds (the etchant: HF; the surface: bare α-quartz SiO₂(0001), closed by siloxane bridges; the site: 1; the bond: to *O (a back bond); the atom's end groups: F₂; the atom's bonds to the solid: 2; the earlier steps: 2 × HF)", "what_changes": "the proton's relay", "here": "NH₃"}, {"series": "A molecule breaks one of a surface atom's bonds (the etchant: HF; the proton's relay: NH₃; the surface: bare α-quartz SiO₂(0001), closed by siloxane bridges; the site: 1; the atom's end groups at first: none; the kind of bond: one to the solid; the earlier steps' gas: HF)", "what_changes": "the number of earlier steps on that atom", "here": "2, (*O)₂SiF₂, bond to *O (a back bond)"}], "method": {"slab": "The slab was cut from the bulk crystal, with five planes of Si. Its lowest layers are held at the bulk's places, and their cut bonds are capped with OH. Its top was annealed with the learned potential PET-MAD-S 1.6, and r²SCAN+rVV10 then chose among several forms. For this record DFT relaxed all but the 56 held atoms of the slab's 130 (Si₃₅H₁₆O₇₇F₂), in a periodic cell of 12.88 by 12.88 Å at 120° (1.44 nm²) that is 25 Å high. The cell's sides and the held atoms' places were set beforehand, with our DFT code, another plane-wave PAW code.", "dft": "Plane-wave PAW DFT in VASP 6.6.1, with a cutoff of 500 eV, the Γ point alone, Gaussian smearing of 0.01 eV and a dipole correction. Each gas is one molecule in a box, at the same cutoff. The PAW datasets are VASP's F_GW_new, H_GW, N_GW_new, O_GW_new and Si, whose projectors are applied in real space on slabs. Structures were converged on r²SCAN+rVV10's own forces, to 0.03 eV/Å unless a doubt says otherwise, by our optimiser, in which a learned potential only chooses the next point. Each energy is then a single point from a fresh start, with its total moment held at a whole number. Where a closed shell on a slab had orbitals that polarise easily, or a narrow gap, a start with opposed moments was tried too, and a triplet if that won, if the gap was narrow or, in r²SCAN+rVV10, if one atom had filled and empty levels close together. A molecule with a small gap was tried at other total moments. Other methods began from r²SCAN+rVV10's moments, and on a slab kept an open shell's total. The lowest state is given, and that search can miss a lower one. The values in HSE06-D3(BJ), rev-vdW-DF2 and RPBE are such single points on r²SCAN+rVV10's structures, and not those methods' own minima or saddles. RPBE has no dispersion term, so can put a state that dispersion binds, as it does a large adsorbed molecule, far too high. Short launches in RPBE start each run, seed its spins, and print the charges of r²SCAN+rVV10's orbitals, which they then hold still. Their energies and forces, of which VASP can warn, aren't used. HSE06's exact exchange is on VASP's coarser grid (PRECFOCK = Fast), which by an estimate puts about 1% of such cases off by 0.02 to 0.05 eV, or over 10% of a small value.", "search": "Paths were searched with the potential PET-MAD (PET-MAD-S 1.6, learned from r²SCAN without spin), with D3(BJ) added. From 2 choices of reacting atoms it relaxed 170 poses with the bonds half made, tried to climb from 20 of them to saddles, and drove the bonds from 16 other starts, and found 14 paths, repeats included. 3 of the lowest paths were then tried in DFT. The record gives one that runs downhill from the gas if there is one, and otherwise the lowest, preferring those without side reactions. Each saddle has a negative curvature in DFT, and was followed down on both sides. A lower path, or another reaction altogether, may exist. Any barrier between the gas and the path's start wasn't searched for in DFT. Beside those counts, a second search from 35 new starts, with another learned potential, offered DFT two further paths. The lowest product was also sought by a second search, from new starts. Adsorbed forms were then sought again, by 234 relaxations on PET-MAD, this time also keeping those in which a proton passes to a base. DFT relaxed none of the new forms.", "clusters": "A value “on a cluster” is the slab's in HSE06-D3(BJ), plus the named method's less HSE06-D3(BJ)'s on H8F3NO2Si2, which is cut from each structure around the reacting atoms, with H on its 4 cut bonds. A gas is its own cluster. Those runs are PySCF's, all-electron and scalar-relativistic (X2C), with density fitting and no counterpoise correction. The functionals are in x2c-TZVPPall with added diffuse functions, and the VV10 and rVV10 terms are evaluated on densities that were converged without them. CCSD(T) is on restricted Hartree–Fock orbitals in x2c-TZVPPall, with a frozen core, and without the empty natural orbitals that MP2 and HSE06 hardly fill. MP2 adds those orbitals and the step to x2c-QZVPPall with diffuse functions, without extrapolating. Whatever the cluster leaves out, such as most of a molecule's binding by dispersion, stays the hybrid's. As a test of the cut, the change from r²SCAN+rVV10 to HSE06-D3(BJ) in the reaction energy differs by 0.09 eV between cluster and slab, or 21% of that value. In six steps of deposition, ωB97M-V's values on a cluster lay a mean 0.07 eV (6%) from its values on the whole slab in our DFT code, mostly binding more, and 0.19 eV (25%) for one adsorption.", "zero_point_terms": "They are harmonic, from the vibrations of 12 atoms at and around the reacting bonds, with all the others held. DFT's are from central differences of 0.03 Å, which soften the turning of an X–H, so that a free H₂'s or HF's reads up to about 200i cm⁻¹. "}, "known_errors": ["Where 17 saddles from the same search were set against experiments, mostly for small molecules on silicon and metals, r²SCAN+rVV10's energy from the gas was off by 0.38 eV on average (70% of their mean size), and too low in 16. Against seven measured activation energies of eliminations from silanes, halodisilanes and germanes in the gas, r²SCAN+rVV10 with zero-point terms was off by 0.18 eV on average (8%), and missed our mark on the changes between like reactions (0.28 eV off, or about 100% of their mean size). On those molecules ωB97M-V (7%) and CCSD(T) (5%) met our marks. The highest step of one atom's removal didn't predict the measured activation energies of eight whole etches of Si and SiO₂, and missed our mark. Three of those, all by halogens or their atoms, had a stage for which no path to a stable product was found, and the other five were off by 0.8 eV on average (about 80%). These checks, and any counts of repeated searches, are from calculations in our DFT code, another code. The quickest 26 of 28 steps that were searched afresh in both codes had the same sort of outcome, though in one a search found only a part of the path. Their r²SCAN+rVV10 barriers and other energies differed by a mean 0.018 eV (under 2%), and by at most 0.05 eV but for two reaction energies (0.13 and 0.28 eV), whose searches probably found different products. The other 2 weren't compared.", "In a random 44 steps with a whole barrier, a harder search from another seed moved that by a mean 0.04 eV (3%), and lowered no highest saddle by over 0.05 eV, but in two it found only a barrier 0.3 or 0.5 eV (5 or 48%) higher. Of eight with a partial or stray path, it lowered one by 1.05 eV (75% of those barriers' mean). Of 11 with no barrier, it gave a saddle in one. ", "Energies are electronic ones, extrapolated to no smearing, with no zero-point, thermal or entropy terms and no spin–orbit coupling. They hold for this slab and coverage, and the slab's size wasn't varied for this case.", "A lower adsorbed form may still lie nearby. ", "A surface that earlier steps prepared may not be in its lowest form. "], "doubts": ["Some of these results are doubtful; see the notes after them."], "reacting_bonds": {"mechanism_searched": "The reacting Si atom gains F, and the O atom from which it parts gains H. The proton goes by way of NH₃, which takes it and gives up one of its own.", "site_and_mechanism": "by a relay", "bonds_to_form": ["Si64–F131", "N133–H132", "O83–H134"], "bonds_to_break": ["F131–H132", "N133–H134", "Si64–O83"]}, "outcome": "One saddle was found on the path. The step's largest rise is from the path's start to the products apart.", "values": [{"quantity": "barrier, for a later part of the step", "definition": "The energy of the saddle less that of the path's start.", "eV": {"r²SCAN+rVV10": 0.32, "CCSD(T) on a cluster": 0.34, "HSE06-D3(BJ)": 0.33, "rev-vdW-DF2": 0.32, "RPBE": 0.14, "ωB97M-V on a cluster": 0.35}, "agreement": "The slab's 3 methods with dispersion span 0.01 eV, or 3% of r²SCAN+rVV10's value.", "zero_point_term_to_add_eV": {"r²SCAN+rVV10": -0.11}}, {"quantity": "saddle's energy from the gas, for a later part of the step", "definition": "The energy of the saddle less that of the reactants apart. It's negative where the saddle lies below the gas's level.", "eV": {"r²SCAN+rVV10": -1.16, "CCSD(T) on a cluster": -0.82, "HSE06-D3(BJ)": -0.94, "rev-vdW-DF2": -1.03, "RPBE": -0.32, "ωB97M-V on a cluster": -0.91}, "agreement": "The slab's 3 methods with dispersion agree on the sign, and span 0.22 eV, or 19% of r²SCAN+rVV10's value. RPBE, without dispersion, has the same sign as r²SCAN+rVV10.", "zero_point_term_to_add_eV": {"r²SCAN+rVV10": 0.14}}, {"quantity": "reverse barrier, for a part of the step", "definition": "The energy of the saddle less that of the path's end.", "eV": {"r²SCAN+rVV10": 0.07, "CCSD(T) on a cluster": 0.12, "HSE06-D3(BJ)": 0.09, "rev-vdW-DF2": 0.08, "RPBE": 0.19, "ωB97M-V on a cluster": 0.08}, "agreement": "The slab's 3 methods with dispersion span 0.02 eV.", "zero_point_term_to_add_eV": {"r²SCAN+rVV10": -0.02}}, {"quantity": "largest rise", "definition": "Each method's own largest rise from one state to a later one, between the reactants and the products, among the states that it calculated. In r²SCAN+rVV10 it's from the path's start to the products apart. In r²SCAN+rVV10 its surface after the step lies 0.20 eV above the lowest product found, so a better way to the gas may need up to that much less.", "eV": {"r²SCAN+rVV10": 1.07, "CCSD(T) on a cluster": 0.91, "HSE06-D3(BJ)": 1.03, "rev-vdW-DF2": 1.03, "RPBE": 0.41, "ωB97M-V on a cluster": 0.99}, "agreement": "The slab's 3 methods with dispersion span 0.04 eV, or 4% of r²SCAN+rVV10's value.", "zero_point_term_to_add_eV": {"r²SCAN+rVV10": -0.15}}, {"quantity": "adsorption energy", "definition": "The energy of the adsorbed complex less that of the reactants apart. It's negative where the gas binds, before it reacts. Only places near the reacting sites were searched.", "eV": {"r²SCAN+rVV10": -1.19, "CCSD(T) on a cluster": -0.92, "HSE06-D3(BJ)": -1.03, "rev-vdW-DF2": -1.07, "RPBE": -0.45, "ωB97M-V on a cluster": -1.0}, "agreement": "The slab's 3 methods with dispersion agree on the sign, and span 0.16 eV, or 13% of r²SCAN+rVV10's value. RPBE, without dispersion, has the same sign as r²SCAN+rVV10.", "zero_point_term_to_add_eV": {"r²SCAN+rVV10": 0.16}}, {"quantity": "reaction energy", "definition": "The energy of the products apart less that of the reactants apart. It's negative where the step releases energy. The surface after was relaxed from this path's end, and may not be in its lowest form.", "eV": {"r²SCAN+rVV10": -0.41, "CCSD(T) on a cluster": -0.25, "HSE06-D3(BJ)": -0.24, "rev-vdW-DF2": -0.32, "RPBE": -0.1, "ωB97M-V on a cluster": -0.27}, "agreement": "The slab's 3 methods with dispersion agree on the sign, and span 0.17 eV, or 41% of r²SCAN+rVV10's value. RPBE, without dispersion, has the same sign as r²SCAN+rVV10.", "zero_point_term_to_add_eV": {"r²SCAN+rVV10": 0.09}}, {"quantity": "reaction energy to the lowest product found", "definition": "The same equation's energy, to the lowest product of a separate search over sites and conformers, which a learned potential proposed and DFT relaxed. No path to that product was calculated. This case's series take this value. Its route or site: by a relay. In it Si64 is bonded to F129, F127, F131 and O83; O120 is bonded to H134 and Si85; F131 is bonded to Si64; H134 is bonded to O120.", "eV": {"r²SCAN+rVV10": -0.61, "HSE06-D3(BJ)": -0.5, "rev-vdW-DF2": -0.55, "RPBE": -0.39}, "agreement": "The slab's 3 methods with dispersion agree on the sign, and span 0.11 eV, or 18% of r²SCAN+rVV10's value. RPBE, without dispersion, has the same sign as r²SCAN+rVV10."}, {"quantity": "reaction energy before anything leaves", "definition": "The energy of the path's end less that of the reactants apart.", "eV": {"r²SCAN+rVV10": -1.23, "CCSD(T) on a cluster": -0.94, "HSE06-D3(BJ)": -1.03, "rev-vdW-DF2": -1.12, "RPBE": -0.51, "ωB97M-V on a cluster": -0.99}, "agreement": "The slab's 3 methods with dispersion agree on the sign, and span 0.20 eV, or 16% of r²SCAN+rVV10's value. RPBE, without dispersion, has the same sign as r²SCAN+rVV10.", "zero_point_term_to_add_eV": {"r²SCAN+rVV10": 0.16}}, {"quantity": "desorption energy of what leaves", "definition": "The energy of the products apart less that of the path's end. It includes the surface's relaxation afterwards, and no barrier to it was searched for. In r²SCAN+rVV10 its surface after the step lies 0.20 eV above the lowest product found, so a better way to the gas may need up to that much less.", "eV": {"r²SCAN+rVV10": 0.82, "CCSD(T) on a cluster": 0.69, "HSE06-D3(BJ)": 0.8, "rev-vdW-DF2": 0.8, "RPBE": 0.41, "ωB97M-V on a cluster": 0.72}, "agreement": "The slab's 3 methods with dispersion agree on the sign, and span 0.02 eV, or 2% of r²SCAN+rVV10's value. RPBE, without dispersion, has the same sign as r²SCAN+rVV10.", "zero_point_term_to_add_eV": {"r²SCAN+rVV10": -0.07}}], "notes": ["No rate is given, since the barrier or the vibrations that were calculated don't support one."], "states": {"about": "All of these are r²SCAN+rVV10's, unless a key names another method. An atom's number is its place in the cell, and a bonded neighbour is any atom within about 1.3 times the sum of the covalent radii, which at a saddle can be a mere contact. Energies count from the surface before the step, with any arriving gas far away. An imaginary wavenumber is from DFT's curvature along a direction that the optimiser's model gave, so its size is roughly a lower limit. Stiff vibrations are the harmonic ones above 1300 cm⁻¹, of the atoms around the reacting bonds alone. A slab's gap and edges are those of the whole thin slab at its k-points, surface states and underside included, so they aren't the material's own. Where a molecule has no bound empty level, its LUMO is a state of its box. The dipole is the whole cell's, and is positive where its positive end is on top. Bader's charges are from VASP's smooth valence density, in basins that critic2 found, and in tests lay up to 0.23 e from those of our DFT code (about 6% of Si's, and 10% of H's). ", "in_order": [{"state": "the surface before the step", "is": "a minimum", "lengths_Å": {"Si64–O83": 1.61}, "bonded_neighbours_Å": {"Si64": "F129 1.56, F127 1.57, O83 1.61, O120 1.61", "O83": "Si64 1.61, Si90 1.61"}, "bader_charges_e": {"Si64": 3.27, "O83": -1.61}, "gap_eV": {"r²SCAN+rVV10": 6.34, "HSE06-D3(BJ)": 7.52}, "band_edges_from_the_vacuum_eV": {"r²SCAN+rVV10": {"highest_filled": -8.85, "lowest_empty": -2.51}, "HSE06-D3(BJ)": {"highest_filled": -9.76, "lowest_empty": -2.25}}, "dipole_e_Å": -0.56, "angles_deg": {"Si64–O83–Si90": 128}}, {"state": "the first arriving gas", "is": "a molecule of HF", "lengths_Å": {"F131–H132": 0.92}, "stiff_vibrations_per_cm": [4055], "bonded_neighbours_Å": {"F131": "H132 0.92", "H132": "F131 0.92"}, "bader_charges_e": {"F131": -0.77, "H132": 0.77}, "homo_lumo_gap_eV": {"r²SCAN+rVV10": 9.72, "HSE06-D3(BJ)": 10.73}}, {"state": "the second arriving gas", "is": "a molecule of NH₃", "lengths_Å": {"N133–H134": 1.01}, "stiff_vibrations_per_cm": [1663, 1665, 3449, 3570, 3574], "bonded_neighbours_Å": {"N133": "H135 1.01, H134 1.01, H136 1.01", "H134": "N133 1.01"}, "bader_charges_e": {"N133": -1.23, "H134": 0.41}, "homo_lumo_gap_eV": {"r²SCAN+rVV10": 6.21, "HSE06-D3(BJ)": 6.75}}, {"state": "the adsorbed complex", "is": "a minimum off the path, the lowest that was found with the gas whole, which may lie at another site", "energy_eV": -1.19, "lengths_Å": {"N133–H132": 1.48, "F131–H132": 1.02, "N133–H134": 1.02, "F131–Si85": 2.71, "F131–Si64": 2.75}, "stiff_vibrations_per_cm": [1648, 1658, 2304, 3450, 3562, 3578], "bonded_neighbours_Å": {"Si64": "F129 1.56, F127 1.58, O120 1.62, O83 1.62", "Si85": "O120 1.59, O78 1.60, O77 1.61, O50 1.68", "F131": "H132 1.02", "H132": "F131 1.02", "N133": "H136 1.01, H134 1.02, H135 1.02", "H134": "N133 1.02"}, "bader_charges_e": {"Si64": 3.28, "Si85": 3.25, "F131": -0.81, "H132": 0.71, "N133": -1.28, "H134": 0.48, "sum over the atoms from the gas": 0.02}, "gap_eV": {"r²SCAN+rVV10": 6.24, "HSE06-D3(BJ)": 7.36}, "dipole_e_Å": -0.13}, {"state": "the path's start", "is": "a minimum", "energy_eV": -1.48, "lengths_Å": {"Si64–F131": 1.63, "N133–H132": 1.02, "O83–H134": 1.53, "F131–H132": 2.33, "N133–H134": 1.08, "Si64–O83": 1.8}, "bonded_neighbours_Å": {"Si64": "F127 1.60, F131 1.63, F129 1.65, O120 1.70, O83 1.80", "O83": "Si90 1.60, Si64 1.80", "F131": "Si64 1.63", "H132": "N133 1.02", "N133": "H135 1.01, H132 1.02, H136 1.03, H134 1.08", "H134": "N133 1.08"}, "bader_charges_e": {"Si64": 3.29, "O83": -1.58, "F131": -0.85, "H132": 0.52, "N133": -1.29, "H134": 0.6, "sum over the atoms from the gas": 0.02}, "gap_eV": {"r²SCAN+rVV10": 6.01, "HSE06-D3(BJ)": 7.2}, "dipole_e_Å": -0.11}, {"state": "the saddle", "is": "a saddle", "energy_eV": -1.16, "lengths_Å": {"Si64–F131": 1.58, "N133–H132": 1.01, "O83–H134": 1.1, "F131–H132": 2.44, "N133–H134": 1.42, "Si64–O83": 2.35}, "angles_deg": {"H132–F131–Si64": 129, "O83–Si64–F131": 79, "F131–H132–N133": 110, "H134–N133–H132": 108, "N133–H134–O83": 176, "Si64–O83–H134": 106}, "stiff_vibrations_per_cm": [1308, 1458, 1570, 1643, 1654, 3456, 3577, 3583], "bonded_neighbours_Å": {"Si64": "F127 1.57, F131 1.58, F129 1.59, O120 1.63", "O83": "H134 1.10, Si90 1.60", "F131": "Si64 1.58", "H132": "N133 1.01", "N133": "H135 1.01, H136 1.01, H132 1.01", "H134": "O83 1.10"}, "bader_charges_e": {"Si64": 3.28, "O83": -1.51, "F131": -0.84, "H132": 0.46, "N133": -1.24, "H134": 0.64}, "gap_eV": {"r²SCAN+rVV10": 6.11, "HSE06-D3(BJ)": 7.23}, "dipole_e_Å": -0.1}, {"state": "the path's end", "is": "a minimum", "energy_eV": -1.23, "lengths_Å": {"Si64–F131": 1.57, "N133–H132": 1.01, "O83–H134": 1.07, "F131–H132": 2.59, "N133–H134": 1.49, "Si64–O83": 2.83}, "stiff_vibrations_per_cm": [1390, 1641, 1654, 2034, 3450, 3571, 3578], "bonded_neighbours_Å": {"Si64": "F127 1.56, F131 1.57, F129 1.58, O120 1.61", "O83": "H134 1.07, Si90 1.60", "F131": "Si64 1.57", "H132": "N133 1.01", "N133": "H135 1.01, H132 1.01, H136 1.01", "H134": "O83 1.07"}, "bader_charges_e": {"Si64": 3.28, "O83": -1.51, "F131": -0.83, "H132": 0.46, "N133": -1.27, "H134": 0.65}, "gap_eV": {"r²SCAN+rVV10": 6.09, "HSE06-D3(BJ)": 7.22}, "dipole_e_Å": 0.04}, {"state": "the surface after the step", "is": "a minimum", "lengths_Å": {"Si64–F131": 1.56, "O83–H134": 0.97, "Si64–O83": 2.92}, "stiff_vibrations_per_cm": [3763], "bonded_neighbours_Å": {"Si64": "F127 1.56, F131 1.56, F129 1.57, O120 1.62", "O83": "H134 0.97, Si90 1.62", "F131": "Si64 1.56", "H134": "O83 0.97"}, "bader_charges_e": {"Si64": 3.28, "O83": -1.47, "F131": -0.83, "H134": 0.69}, "gap_eV": {"r²SCAN+rVV10": 6.26, "HSE06-D3(BJ)": 7.45}, "band_edges_from_the_vacuum_eV": {"r²SCAN+rVV10": {"highest_filled": -8.66, "lowest_empty": -2.4}, "HSE06-D3(BJ)": {"highest_filled": -9.58, "lowest_empty": -2.13}}, "dipole_e_Å": -0.46}, {"state": "the leaving gas", "is": "a molecule of NH₃", "lengths_Å": {"N133–H132": 1.01}, "stiff_vibrations_per_cm": [1661, 1662, 3443, 3564, 3565], "bonded_neighbours_Å": {"H132": "N133 1.01", "N133": "H136 1.01, H135 1.01, H132 1.01"}, "bader_charges_e": {"H132": 0.39, "N133": -1.2}, "homo_lumo_gap_eV": {"r²SCAN+rVV10": 6.21, "HSE06-D3(BJ)": 6.76}}]}, "structures": {"about": "Positions in Å of the reacting groups and the atoms that hold them, with the vacuum along +z. The minima and saddles are r²SCAN+rVV10's. The slab is periodic in its plane, so two bonded atoms may be printed a cell apart.", "the path's start": "Si64 -1.37 2.52 15.39; O83 -2.67 3.48 14.60; Si90 -3.73 2.97 13.52; O120 -0.95 2.00 13.83; F127 -2.45 1.63 16.17; F129 -0.06 1.74 16.01; F131 -1.00 3.87 16.20; H132 -2.54 5.48 16.89; N133 -3.05 5.62 16.02; H134 -3.01 4.70 15.46; H135 -4.01 5.92 16.19; H136 -2.57 6.30 15.43", "the saddle": "Si64 -1.26 2.15 15.57; O83 -2.67 3.62 14.39; Si90 -3.82 3.03 13.44; O120 -0.85 1.93 14.01; F127 -2.64 1.59 16.06; F129 -0.23 1.17 16.30; F131 -0.93 3.52 16.27; H132 -2.41 5.39 16.76; N133 -3.16 5.43 16.08; H134 -2.92 4.42 15.10; H135 -4.05 5.34 16.56; H136 -3.13 6.33 15.62", "the path's end": "Si64 -1.16 1.84 15.69; O83 -2.69 3.74 14.25; Si90 -3.85 3.07 13.37; O120 -0.81 1.85 14.12; F127 -2.62 1.39 16.03; F129 -0.20 0.80 16.39; F131 -0.91 3.22 16.39; H132 -2.41 5.28 16.84; N133 -3.14 5.40 16.15; H134 -2.94 4.42 15.03; H135 -4.04 5.34 16.62; H136 -3.06 6.32 15.74"}, "notes_on_the_results": {"doubts": ["Its highest filled level lies at its back.", "At the path's start F131–H132 parted already. No saddle was located for that, and one may lie higher.", "One of the potential's lowest adsorbed complexes reacted as DFT relaxed it, by this step or another, so there may be a way with no barrier."]}, "run_times": ["search for the lowest product with the learned potential PET-MAD and D3(BJ), 4 runs (128 to 136 atoms): 300 to 703 s each on 16 vCPUs (AMD EPYC, Intel Xeon).", "relaxations with the learned potential PET-MAD and D3(BJ), 2 runs (128 to 130 atoms): 49 to 226 s each on 8 vCPUs (AMD EPYC, Intel Xeon).", "search for the step's paths with the learned potential PET-MAD and D3(BJ) (136 atoms): 5,519 s on 16 vCPUs (AMD EPYC).", "starts for a second search with the learned potential PET-MAD and D3(BJ) (136 atoms): 533 s on 8 vCPUs (AMD EPYC).", "searches for saddles and their ends with a learned potential, and not DFT (136 atoms): 68 s on one shared H100.", "single points on a second search's paths with the learned potential PET-MAD and D3(BJ) (136 atoms): 195 s on 4 vCPUs (AMD EPYC).", "first guesses at the step's saddles with the learned potential PET-MAD and D3(BJ) (132 atoms): 440 s on 16 vCPUs (AMD EPYC).", "relaxations with a learned potential, and not DFT (132 atoms): 56 s on one shared H100.", "checks of the proposed structures with the learned potential PET-MAD and D3(BJ) (132 atoms): 40 s on 8 vCPUs (AMD EPYC).", "search for adsorbed complexes with the learned potential PET-MAD and D3(BJ), 2 runs (136 atoms): 704 to 952 s each on 16 vCPUs (AMD EPYC).", "single points of a molecule or a capped cluster in HSE06-D3(BJ), ωB97M-V, r²SCAN+rVV10, in a triple-zeta basis, in PySCF, 9 runs (2 to 16 atoms): 8 to 160 s each on 8 vCPUs (AMD EPYC).", "CCSD(T) of a molecule or a capped cluster in a triple-zeta basis, with MP2 in a quadruple-zeta one, in PySCF, 4 runs (2 to 10 atoms): 7 to 146 s each on 8 vCPUs (AMD EPYC).", "CCSD(T) of a molecule or a capped cluster in a triple-zeta basis, with MP2 in a quadruple-zeta one, in PySCF, 5 runs (12 to 16 atoms): 191 to 431 s each on 16 vCPUs (AMD EPYC, Intel Xeon)."]}